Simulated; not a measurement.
{"formula": "Cu2ZnGeTe4", "space_group": "I-4", "property": "point defect", "of": {"defect": "Zn on Ge's site"}, "method": {"name": "HSE06 supercell at one k-point, with the atoms held where r²SCAN+rVV10 left them after a search in PBEsol, and corrected for its size", "program": "VASP 6.6.1, with our DFT code for the band gap and the permittivities, our DFT code for the step to the valence-band top, and pydefect 0.10.1 for the correction", "known_error": "This sort of defect wasn't checked systematically, but donors' levels deeper than 0.1 eV were 0.3 eV from measured ones on average, and anion vacancies' 0.5 eV; those tests had no host whose gap r²SCAN closes. Any check of this hybrid's levels against measurement, here or in the notes, used r²SCAN's step from the supercell's highest filled level to the valence-band top. None was repeated with the hybrid's own step, which is used here. That step is calculated in our DFT code, and is taken to be the same in VASP."}, "notes": ["Charges from 0 to −2 were calculated, in a supercell of 48 atoms whose images lie 11.2 Å apart. There, at one mean-value k-point, away from Γ, VASP relaxed seven defect structures with PBEsol, and then, with r²SCAN+rVV10, the best at each charge that the defect held. A relaxation stops, often at its first step in the second functional, once it is predicted to gain under 4 meV more in the first or 8 meV in the second, and that gain is counted. One that runs out of steps may have up to 50 meV left. The size correction (after Kumagai and Oba) uses a static permittivity of 14.5 to 14.8 by axis, from our DFT code's perturbation theory with r²SCAN. That functional gives this crystal a direct gap of only 0.22 eV, so the permittivity is a rough one, from a coarse k-mesh that avoids the points of high symmetry.", "Only the nearest neighbours are listed, so longer bonds may be left out.", "The remaining notes are on the crystal's structure and ground state.", "r²SCAN+rVV10 puts Cu's and Ag's filled d levels too high, so such a compound's gap is typically 0.6 to 1.1 eV too narrow, and can close."], "caution": "Some of these results are doubtful; see the notes after them.", "values": {"host_band_gap_eV": 0.55, "stable_charges": [0, -1, -2], "further_charges_may_be_stable": true, "transition_levels": [{"charges": "0/-1", "above_valence_band_eV": null, "below_conduction_band_eV": null}, {"charges": "-1/-2", "above_valence_band_eV": null, "below_conduction_band_eV": null}]}, "structure": {"cell": {"a": 5.991, "c": 11.923}, "sites": [["Cu", "2a", 0, 0, 0], ["Cu", "2c", 0, 0.5, 0.25], ["Zn", "2b", 0, 0, 0.5], ["Ge", "2d", 0, 0.5, 0.75], ["Te", "8g", 0.239, 0.2491, 0.1236]], "relaxed_in": "r²SCAN+rVV10", "starting_structure": "a calculated one from the Materials Project"}, "ground_state": {"method": "r²SCAN+rVV10", "program": "our DFT code", "energy_above_hull_meV_per_atom": 11, "magnetic_order": "none"}, "notes_on_the_results": {"notes": ["VASP then ran HSE06 on three of the defect's structures and on the perfect cell, with the atoms held. Those are the states that were stable in r²SCAN or might become so, and the hybrid hasn't tested any other charge. The valence-band top is the perfect cell's highest level, moved by HSE06's own step from its k-point to the true top, and the gap of 0.5 eV is HSE06's by our DFT code. Spin–orbit coupling is left out, and may narrow that gap by up to a few tenths of an eV. The step from the perfect cell's highest filled level to the valence-band top is 0.21 eV, by two HSE06 runs in our DFT code on r²SCAN+rVV10's structures: the perfect supercell at its one k-point, and the crystal's own cell on a k-mesh. Having only one k-point shifts that level, usually downwards through the exact exchange, and counting the step from it cancels that error.", "A carrier is widely spread in the hybrid. In so small a cell its exchange with itself and the size correction then make its level too deep, so that isn't settled. In our tests such acceptors came out 0.15 to 0.35 eV deeper than measured.", "As the Fermi level rises through the gap, the defect's charge goes from 0 to −1, then −2. (0/−1) isn't settled, and came out 0.13 eV above the valence-band top and 0.41 eV below the conduction-band bottom. (−1/−2) isn't settled, and came out 0.36 eV above the valence-band top and 0.18 eV below the conduction-band bottom. No positive state was found to be stable in the gap.", "At a charge of −2, it has 4 Te at 2.62 Å, where Ge had 4 Te at 2.64 Å. At a charge of −1, with one unpaired electron, it has 4 Te at 2.62 Å, where Ge had 4 Te at 2.64 Å. At a charge of 0, it has 4 Te at 2.61 to 2.65 Å, where Ge had 4 Te at 2.64 Å.", "At a charge of 0 and −1 a carrier has a wide orbital, which in so small a cell gains up to 0.10 eV too much by exchange with itself, so it may be bound that much less.", "No run was made at a positive charge, since the search stops where PBEsol shows no level of the defect's own for more holes, so such a state isn't ruled out. That near the conduction-band bottom, and at so high a charge, (−1/−2) may not lie in the gap at all, given the error of the correction for the cell's size."]}, "run_times": {"this_property": ["Our DFT code, r²SCAN single point, 2 runs (8 atoms): 10 s (4×4×4 k-mesh) and 24 s (432 k-points) on 4 vCPUs (AMD EPYC).", "Our DFT code, r²SCAN single point with band energies (8 atoms, 200 k-points, bands at 162 k-points): 18 s on 16 vCPUs (AMD EPYC).", "Our DFT code, r²SCAN single point with band energies, 3 runs (8 atoms): from 11 s (5×5×5 k-mesh, bands at 4 k-points) to 15 s (200 k-points, bands at 3 k-points) on 4 vCPUs (AMD EPYC), summing to 41 s.", "Our DFT code, HSE06 single point with band energies, 2 runs (8 atoms, 75 k-points, bands at 3 k-points): 68 to 72 s each on 16 vCPUs (AMD EPYC).", "Our DFT code, HSE06 single point (8 atoms, 75 k-points): 43 s on 16 vCPUs (AMD EPYC).", "Our DFT code, r²SCAN DFPT permittivity and Born charges with their ground state (8 atoms, 4×4×4 k-mesh): 3.2 min on 16 vCPUs (AMD EPYC).", "Our DFT code, r²SCAN DFPT Γ-point phonons with their ground state (8 atoms, 4×4×4 k-mesh): 11 min on 16 vCPUs (AMD EPYC).", "pydefect, finite-size charge corrections, 7 runs: 1 to 2 s each on 4 vCPUs (AMD EPYC), summing to 13 s.", "Our DFT code, HSE06 single point of the perfect supercell for the step to the valence-band top (48 atoms, 1 k-point): 14 s on 16 vCPUs (Intel Xeon).", "Our DFT code, HSE06 single point with band edges for the step to the valence-band top (8 atoms, 125 k-points): 24 s on 16 vCPUs (Intel Xeon).", "Its runs, timed or not, include those on the perfect crystal, and the semilocal search for the defect's structures."]}}